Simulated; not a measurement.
{"formula": "HfTa4Fe5", "space_group": "P4/mmm", "property": "plasma frequency and Fermi velocity", "method": {"name": "r²SCAN", "program": "The DFT code and BoltzTraP2 26.3.1", "known_error": "In our tests on 28 metals, its plasma frequencies missed the measured ones by 13% in the median and were mostly too high, most of all in the magnets Fe and FeSn, at 1.7 and 2.6 times the measured."}, "notes": ["BoltzTraP2 interpolated the bands from 2277 irreducible k-points. The sums over the Fermi surface are at 300 K, without spin–orbit coupling. The plasma frequency is Drude's, unscreened. All electrons are taken to have one mean free path λ, which isn't calculated. Correlations that make electrons heavier are left out.", "These are the figures of the magnetic order that is given, and can change much with that order.", "The remaining notes are on the crystal's structure and ground state.", "r²SCAN puts the magnetic metals Cr, Fe and Co too low in energy beside many of their compounds, so one that has been made can seem unstable, most of all where that element is among its competing phases.", "r²SCAN can give a metal moments that are too large, or that the real one lacks, and can choose the wrong order."], "values": {"plasma_frequency_eV": 4.5, "rms_fermi_velocity_1e5_m_per_s": 4.4, "resistivity_times_mean_free_path_1e-16_ohm_m2": 11.2, "lowest_plasma_frequency_eV": 4.33, "highest_plasma_frequency_eV": 4.58, "resistivity_times_mean_free_path_along_best_axis_1e-16_ohm_m2": 10.6, "resistivity_times_mean_free_path_along_worst_axis_1e-16_ohm_m2": 12.6, "spin_polarisation_of_current_percent": 59}, "structure": {"cell": {"a": 3.075, "c": 15.426}, "sites": [["Hf", "1a", 0, 0, 0], ["Ta", "2g", 0, 0, 0.2025], ["Ta", "2g", 0, 0, 0.4011], ["Fe", "1d", 0.5, 0.5, 0.5], ["Fe", "2h", 0.5, 0.5, 0.1086], ["Fe", "2h", 0.5, 0.5, 0.3031]], "relaxed_in": "r²SCAN", "starting_structure": "a calculated one from the Alexandria database"}, "ground_state": {"method": "r²SCAN", "program": "dft", "energy_above_hull_meV_per_atom": 71, "magnetic_order": "ferromagnetic"}, "notes_on_the_results": {"notes": ["The plasma frequency is 4.58 eV in the ab plane and 4.33 along c, with a root mean square of 4.50.", "The resistivity times λ is 10.6 × 10⁻¹⁶ Ω m² in the ab plane and 12.6 along c, with a harmonic mean of 11.2.", "The mean plasma frequency is 4.01 eV for the majority spin and 2.05 eV for the minority spin, which add in squares. In these sums the two spins have 0.49 and 0.10 states per eV and atom, with root-mean-square velocities of 4.29 and 4.95 × 10⁵ m/s. With one relaxation time, the current's spin polarisation is 59%, in favour of the majority spin."]}, "run_times": {"this_property": ["r²SCAN single point with band energies, 14 runs (10 atoms, 576 k-points, spin-polarised): from 17 s (bands at 144 k-points) to 38 s (bands at 320 k-points) on 16 vCPUs (AMD EPYC), summing to 6.6 min.", "BoltzTraP2, band interpolation and Boltzmann transport, 5 runs (10 atoms): from 9 s (16 bands, 63 irreducible k-points) to 66 s (17 bands, 2,277 irreducible k-points) on 4 vCPUs (AMD EPYC), summing to 1.9 min.", "Together these used 1.9 vCPU-hours."]}}